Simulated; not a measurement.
{"formula": "ZnIn2TeSe3", "space_group": "P1", "property": "point defect", "of": {"defect": "Al on Zn's site"}, "method": {"name": "r²SCAN+rVV10 supercell at one k-point, searched from several starting structures in PBEsol, corrected for its size, and set against HSE06's band edges", "program": "VASP 6.6.1, with our DFT code for the band edges and the permittivity, and pydefect 0.10.1 for the correction"}, "notes": ["Charges from +1 to −1 were calculated, in a supercell of 49 atoms whose images lie 11.0 Å apart. There, at one mean-value k-point, away from Γ, VASP relaxed eleven defect structures with PBEsol, and then, with r²SCAN+rVV10, the best at each charge that the defect held. A relaxation stops, often at its first step in the second functional, once it is predicted to gain under 4 meV more in the first or 8 meV in the second, and that gain is counted. One that runs out of steps may have up to 50 meV left. The size correction (after Kumagai and Oba) uses a static permittivity of 10.3 to 11.1 by axis.", "Only the nearest neighbours are listed, so longer bonds may be left out.", "The remaining notes are on the crystal's structure and ground state.", "The gap in r²SCAN+rVV10 is typically 20 to 30% too narrow, by our tests."], "structure": {"cell": {"a": 5.817, "b": 5.836, "c": 7.105, "alpha": 113.3, "beta": 113.18, "gamma": 90.82}, "sites": [["Zn", "1a", 0, 0, 0], ["In", "1a", 0.2588, 0.7745, 0.5139], ["In", "1a", 0.4881, 0.5154, 0.0026], ["Te", "1a", 0.8619, 0.3536, 0.2822], ["Se", "1a", 0.0892, 0.1414, 0.7466], ["Se", "1a", 0.385, 0.9214, 0.26], ["Se", "1a", 0.6464, 0.6243, 0.7455]], "relaxed_in": "r²SCAN+rVV10", "starting_structure": "a calculated one from the Open Quantum Materials Database"}, "values": {"host_band_gap_eV": 1.66, "stable_charges": [1, 0], "transition_levels": [{"charges": "+1/0", "above_valence_band_eV": 1.64, "below_conduction_band_eV": 0.02, "kind": "shallow donor"}], "formation_energy_with_fermi_level_at_valence_band_top_eV": {"+1": -0.7, "0": 0.94, "-1": 2.98}, "formation_energy_with_fermi_level_in_mid_gap_eV": 0.12, "growth_for_these_energies": {"favours_the_defect": "most", "chemical_potentials_from_elements_at_0_K_eV": {"Al": -1.36, "Zn": -0.84}, "in_equilibrium_with": ["the phases into which the crystal would decompose, in its place", "solid ZnIn₂Se₄ from the Materials Project", "solid ZnIn₂Te₄ from the Materials Project", "solid InTe (structure by analogy)", "solid In₇Te₁₀ from the Materials Project", "solid ZnAl₂Se₄ from the Materials Project"]}}, "ground_state": {"method": "r²SCAN+rVV10", "program": "our DFT code", "energy_above_hull_meV_per_atom": 9, "magnetic_order": "none"}, "notes_on_the_results": {"notes": ["Aligned by the mean electrostatic potential, HSE06's valence-band top lies 0.23 eV below r²SCAN+rVV10's, and its conduction-band bottom 0.20 eV above r²SCAN+rVV10's, whose gap is 1.23 eV with the supercell's settings. These values leave out spin–orbit coupling, which narrows the ground state's gap by 0.10 eV. Unless it is said below, a deep level stays put while those edges move, so its depth changes by that edge's shift.", "The level (+1/0) is shallow: no deeper state of its electron was found by a search that began in PBEsol, and a hydrogen-like model with a calculated band mass of 0.15 free-electron masses binds it by roughly 0.018 eV. No negative state was found to be stable in the gap (though the crossing (+1/−1) lies only 0.18 eV inside the conduction band).", "At a charge of +1, it has 3 Se at 2.43 Å and 1 Te at 2.64 Å, where Zn had 3 Se at 2.47 Å and 1 Te at 2.64 Å.", "At a charge of −1 it or the atoms near it can rearrange, but the best such structure that was found misses being stable by 0.38 eV where it comes nearest: it has 3 Se at 2.29 to 2.44 Å and 1 Te at 2.66 Å, where Zn had 3 Se at 2.47 Å and 1 Te at 2.64 Å, and lies 0.3 Å off the site, and one Se atom has moved 0.8 Å off its site.", "These energies put the crystal 9 meV per atom above its competing phases of other formulas, which is within the functional's error, so it is taken as level with them, which narrows the chemical potentials' range or fixes them.", "At a charge of −1 the extra electrons spread widely from each of the search's usual starting structures that settled in PBEsol, whose conduction band lies too low. So four distorted starting structures were relaxed again at a k-point where that band lies 0.28 eV higher. The lowest structure that kept those electrons localised was relaxed in r²SCAN+rVV10 at the usual k-point, and kept them there too.", "With the Fermi level less than 0.70 eV above the valence-band top its energy is below zero, so it would form until it had pushed the Fermi level back."], "on_the_method": {"known_error": "Twenty donors' levels were 0.15 eV from measured ones on average, but the seven deeper than 0.1 eV were 0.4 off and the worst 1.4; formation energies were 0.5 eV off for Schottky and Frenkel pairs, nearly all in halides, and a like calculation of neutral oxygen vacancies was 0.8 eV off."}}, "run_times": {"this_property": ["Our DFT code, r²SCAN single point (7 atoms, 4×4×4 k-mesh): 17 s on 4 vCPUs (AMD EPYC).", "Our DFT code, r²SCAN single point (7 atoms, 240 k-points): 18 s on 16 vCPUs (AMD EPYC).", "Our DFT code, r²SCAN single point with band energies (7 atoms, 4×4×4 k-mesh, bands at 196 k-points): 18 s on 16 vCPUs (AMD EPYC).", "Our DFT code, r²SCAN single point with band energies (7 atoms, 4×4×4 k-mesh, bands at 7 k-points): 17 s on 4 vCPUs (AMD EPYC).", "Our DFT code, HSE06 single point with band energies (7 atoms, 100 k-points, bands at 2 k-points): 4.0 min on 16 vCPUs (AMD EPYC).", "Our DFT code, r²SCAN single point with band energies (7 atoms, 100 k-points, bands at 4 k-points): 18 s on 4 vCPUs (AMD EPYC).", "Our DFT code, r²SCAN DFPT Γ-point phonons, permittivity and Born charges with their ground state (7 atoms, 150 k-points, 648-point k-mesh for the density and further k-points of its own for the field's response): 4.7 min on 16 vCPUs (AMD EPYC).", "pydefect, finite-size charge corrections, 18 runs: 2 to 3 s each on 4 vCPUs, summing to 43 s.", "Its runs, timed or not, include those on the perfect crystal, and any on an element, but not those behind its hull of competing phases."]}}